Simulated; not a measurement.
{"series": "Wet etching by H₂SO₅, as an oxidant, with 3 further water molecules: M(OH)₂ with two M′H₃ groups, one of which leaves", "what_changes": "the elements M and M′", "about": "These values are gathered from the members' own records, and the series may have further members that aren't given here. A pair of members is compared in the methods that have both. The methods disagree on it if two put it in opposite orders, each by more than any stated margin, and it's otherwise too close to tell if one is within that margin. Signs are counted likewise. A percentage is null where the mean size is within the margin. Agreement between methods doesn't show that they're right.", "quantities": [{"quantity": "the free-energy barrier at 25 °C, in kJ/mol, as the largest rise from the separate reactants, their complex or an intermediate", "methods_and_checks": ["Each cluster is a free molecule, whose name gives the bond that breaks after a dash, or as atoms 1 and 2 of its SMILES, and one step's rate isn't a film's etch rate. The functionals' values are def2-TZVPD single points by PySCF 2.15.1, in SMD water unless another continuum is named, on B3LYP-D4's structures, which a learned potential proposed, and with B3LYP-D4's vibrations. Any CCSD(T) is Psi4 1.11's DLPNO, with MP2's correction to the basis limit and ωB97M-V's solvation. The separate reactants are the cluster alone, and the etchant with its waters, each at 1 mol/L but for water, which is pure. Every method's barrier is along the path whose top is the lowest found by ωB97M-V, though it may start from a minimum beside that path, and every method's highest free energy is on that same path, which needn't be the lowest by the other methods. These calculations missed their check against measurements. ωB97M-V's barriers are 13 kJ/mol (17%) off on average for molecules in water, and order 49 of 53 clearly different pairs rightly, but its differences are about as far off as the measured ones are large. Against films' etch rates it's 27 kJ/mol (30%) off for Si, Ge and their compounds, and 44 (54%) too low for metals' oxides. It orders only 24 of 35 clear pairs of films rightly, and wrongly makes nitride faster than silica in dilute HF, and Ge slower than Si in H₂O₂.", "In our oxidations by peroxides, ωB97M-V is on average 14 kJ/mol (about 12% of the barrier) above CCSD(T) at 100 highest saddles whose O–O is over 1.7 Å, by up to 49, but on average level with it at 292 shorter ones. So a barrier with a long O–O is probably too high, and its choice between two mechanisms with unlike O–O lengths is unreliable.", "The products' complex is the lowest oxidised form that was found, which may lie further steps beyond the last saddle.", "The etchant's parts start together, and the cost of bringing them together from a dilute bath is left out."], "members": [{"member": "Si(SiH₃)(OH)₂–SiH₃", "note": "Oxidation in one step. Its zero leaves out the coming together of HSO₅⁻ and H₃O⁺ from a dilute bath, whose free energy is +20 kJ/mol by ωB97M-V at 1 mol/L, from three waters round each. Its record lists a doubt.", "ωB97M-V": 93.6, "PBE0-D3(BJ)": 86.4, "r²SCAN-D4": 66.1, "LC-ωPBE-D3(BJ)": 102.7, "ωB97M-V in C-PCM": 97.1}, {"member": "Si(GeH₃)(OH)₂–GeH₃", "note": "Oxidation in several steps. Its zero leaves out the coming together of HSO₅⁻ and H₃O⁺ from a dilute bath, whose free energy is +20 kJ/mol by ωB97M-V at 1 mol/L, from three waters round each.", "ωB97M-V": 78.9, "PBE0-D3(BJ)": 68.2, "r²SCAN-D4": 54.1, "LC-ωPBE-D3(BJ)": 89.6, "ωB97M-V in C-PCM": 79.8}, {"member": "Ge(GeH₃)(OH)₂–GeH₃", "note": "Oxidation in several steps. Its zero leaves out the coming together of HSO₅⁻ and H₃O⁺ from a dilute bath, whose free energy is +20 kJ/mol by ωB97M-V at 1 mol/L, from three waters round each.", "ωB97M-V": 103.5, "PBE0-D3(BJ)": 88.4, "r²SCAN-D4": 59.5, "LC-ωPBE-D3(BJ)": 125.5, "ωB97M-V in C-PCM": 108.2}], "agreement": {"margin": 4.0, "all methods": {"on_each_member's_sign": {"agree": 3, "disagree": 0}, "on_each_pair's_order": {"agree": 2, "disagree": 1}}, "PBE0-D3(BJ) against ωB97M-V": {"on_each_member's_sign": {"agree": 3, "disagree": 0}, "on_each_pair's_order": {"agree": 2, "disagree": 0, "too_close_to_tell": 1}, "mean_difference": -11.0, "mean_absolute_difference_as_percent_of_the_mean_size": 12.0, "mean_absolute_difference_in_changes_between_members_as_percent_of_their_mean_size": 32.1}, "r²SCAN-D4 against ωB97M-V": {"on_each_member's_sign": {"agree": 3, "disagree": 0}, "on_each_pair's_order": {"agree": 2, "disagree": 1}, "mean_difference": -32.1, "mean_absolute_difference_as_percent_of_the_mean_size": 34.9, "mean_absolute_difference_in_changes_between_members_as_percent_of_their_mean_size": 78.0}, "LC-ωPBE-D3(BJ) against ωB97M-V": {"on_each_member's_sign": {"agree": 3, "disagree": 0}, "on_each_pair's_order": {"agree": 3, "disagree": 0}, "mean_difference": 13.9, "mean_absolute_difference_as_percent_of_the_mean_size": 15.1, "mean_absolute_difference_in_changes_between_members_as_percent_of_their_mean_size": 52.4}, "ωB97M-V in C-PCM against ωB97M-V": {"on_each_member's_sign": {"agree": 3, "disagree": 0}, "on_each_pair's_order": {"agree": 3, "disagree": 0}, "mean_difference": 3.03, "mean_absolute_difference_as_percent_of_the_mean_size": 3.3, "mean_absolute_difference_in_changes_between_members_as_percent_of_their_mean_size": 15.4}}}, {"quantity": "the path's highest free energy above the separate reactants at 25 °C, in kJ/mol", "methods_and_checks": ["Each cluster is a free molecule, whose name gives the bond that breaks after a dash, or as atoms 1 and 2 of its SMILES, and one step's rate isn't a film's etch rate. The functionals' values are def2-TZVPD single points by PySCF 2.15.1, in SMD water unless another continuum is named, on B3LYP-D4's structures, which a learned potential proposed, and with B3LYP-D4's vibrations. Any CCSD(T) is Psi4 1.11's DLPNO, with MP2's correction to the basis limit and ωB97M-V's solvation. The separate reactants are the cluster alone, and the etchant with its waters, each at 1 mol/L but for water, which is pure. Every method's barrier is along the path whose top is the lowest found by ωB97M-V, though it may start from a minimum beside that path, and every method's highest free energy is on that same path, which needn't be the lowest by the other methods. These calculations missed their check against measurements. ωB97M-V's barriers are 13 kJ/mol (17%) off on average for molecules in water, and order 49 of 53 clearly different pairs rightly, but its differences are about as far off as the measured ones are large. Against films' etch rates it's 27 kJ/mol (30%) off for Si, Ge and their compounds, and 44 (54%) too low for metals' oxides. It orders only 24 of 35 clear pairs of films rightly, and wrongly makes nitride faster than silica in dilute HF, and Ge slower than Si in H₂O₂.", "In our oxidations by peroxides, ωB97M-V is on average 14 kJ/mol (about 12% of the barrier) above CCSD(T) at 100 highest saddles whose O–O is over 1.7 Å, by up to 49, but on average level with it at 292 shorter ones. So a barrier with a long O–O is probably too high, and its choice between two mechanisms with unlike O–O lengths is unreliable.", "The products' complex is the lowest oxidised form that was found, which may lie further steps beyond the last saddle.", "The etchant's parts start together, and the cost of bringing them together from a dilute bath is left out."], "members": [{"member": "Si(SiH₃)(OH)₂–SiH₃", "ωB97M-V": 93.6, "PBE0-D3(BJ)": 86.4, "r²SCAN-D4": 66.1, "LC-ωPBE-D3(BJ)": 102.7, "ωB97M-V in C-PCM": 97.1}, {"member": "Si(GeH₃)(OH)₂–GeH₃", "ωB97M-V": 78.9, "PBE0-D3(BJ)": 68.2, "r²SCAN-D4": 54.1, "LC-ωPBE-D3(BJ)": 89.6, "ωB97M-V in C-PCM": 79.8}, {"member": "Ge(GeH₃)(OH)₂–GeH₃", "ωB97M-V": 102.2, "PBE0-D3(BJ)": 83.3, "r²SCAN-D4": 57.2, "LC-ωPBE-D3(BJ)": 123.9, "ωB97M-V in C-PCM": 108.2}], "agreement": {"margin": 4.0, "all methods": {"on_each_member's_sign": {"agree": 3, "disagree": 0}, "on_each_pair's_order": {"agree": 1, "disagree": 1, "too_close_to_tell": 1}}, "PBE0-D3(BJ) against ωB97M-V": {"on_each_member's_sign": {"agree": 3, "disagree": 0}, "on_each_pair's_order": {"agree": 2, "disagree": 0, "too_close_to_tell": 1}, "mean_difference": -12.3, "mean_absolute_difference_as_percent_of_the_mean_size": 13.4, "mean_absolute_difference_in_changes_between_members_as_percent_of_their_mean_size": 50.2}, "r²SCAN-D4 against ωB97M-V": {"on_each_member's_sign": {"agree": 3, "disagree": 0}, "on_each_pair's_order": {"agree": 1, "disagree": 1, "too_close_to_tell": 1}, "mean_difference": -32.4, "mean_absolute_difference_as_percent_of_the_mean_size": 35.4, "mean_absolute_difference_in_changes_between_members_as_percent_of_their_mean_size": 86.7}, "LC-ωPBE-D3(BJ) against ωB97M-V": {"on_each_member's_sign": {"agree": 3, "disagree": 0}, "on_each_pair's_order": {"agree": 3, "disagree": 0}, "mean_difference": 13.8, "mean_absolute_difference_as_percent_of_the_mean_size": 15.1, "mean_absolute_difference_in_changes_between_members_as_percent_of_their_mean_size": 54.1}, "ωB97M-V in C-PCM against ωB97M-V": {"on_each_member's_sign": {"agree": 3, "disagree": 0}, "on_each_pair's_order": {"agree": 3, "disagree": 0}, "mean_difference": 3.47, "mean_absolute_difference_as_percent_of_the_mean_size": 3.8, "mean_absolute_difference_in_changes_between_members_as_percent_of_their_mean_size": 21.9}}}, {"quantity": "the free energy of the whole reaction with the neutral reagent, between separate molecules with no explicit water at 25 °C, in kJ/mol", "methods_and_checks": ["Each cluster is a free molecule, whose name gives the bond that breaks after a dash, or as atoms 1 and 2 of its SMILES, and one step's rate isn't a film's etch rate. The functionals' values are def2-TZVPD single points by PySCF 2.15.1, in SMD water unless another continuum is named, on B3LYP-D4's structures, which a learned potential proposed, and with B3LYP-D4's vibrations. Any CCSD(T) is Psi4 1.11's DLPNO, with MP2's correction to the basis limit and ωB97M-V's solvation. The separate reactants are the cluster alone, and the etchant with its waters, each at 1 mol/L but for water, which is pure.", "Against eight measured equilibria, ωB97M-V's net reactions are 28 kJ/mol (109%) too favourable for the four in which HF replaces a borate's OH, and 6 (47%) off on average for the rest."], "members": [{"member": "Si(SiH₃)(OH)₂–SiH₃", "ωB97M-V": -568.3, "PBE0-D3(BJ)": -541.2, "r²SCAN-D4": -549.5, "LC-ωPBE-D3(BJ)": -560.0, "CCSD(T)": -575.8, "ωB97M-V in C-PCM": -569.9}, {"member": "Si(GeH₃)(OH)₂–GeH₃", "ωB97M-V": -492.3, "PBE0-D3(BJ)": -471.3, "r²SCAN-D4": -476.5, "LC-ωPBE-D3(BJ)": -489.1, "CCSD(T)": -496.7, "ωB97M-V in C-PCM": -488.6}, {"member": "Ge(SiH₃)(OH)₂–SiH₃", "ωB97M-V": -478.7, "PBE0-D3(BJ)": -456.8, "r²SCAN-D4": -463.4, "LC-ωPBE-D3(BJ)": -475.3, "CCSD(T)": -485.1, "ωB97M-V in C-PCM": -478.3}, {"member": "Ge(GeH₃)(OH)₂–GeH₃", "ωB97M-V": -400.3, "PBE0-D3(BJ)": -384.2, "r²SCAN-D4": -387.8, "LC-ωPBE-D3(BJ)": -402.7, "CCSD(T)": -405.6, "ωB97M-V in C-PCM": -395.3}], "agreement": {"margin": 4.0, "all methods": {"on_each_member's_sign": {"agree": 4, "disagree": 0}, "on_each_pair's_order": {"agree": 6, "disagree": 0}}, "PBE0-D3(BJ) against ωB97M-V": {"on_each_member's_sign": {"agree": 4, "disagree": 0}, "on_each_pair's_order": {"agree": 6, "disagree": 0}, "mean_difference": 21.5, "mean_absolute_difference_as_percent_of_the_mean_size": 4.4, "mean_absolute_difference_in_changes_between_members_as_percent_of_their_mean_size": 6.5}, "r²SCAN-D4 against ωB97M-V": {"on_each_member's_sign": {"agree": 4, "disagree": 0}, "on_each_pair's_order": {"agree": 6, "disagree": 0}, "mean_difference": 15.6, "mean_absolute_difference_as_percent_of_the_mean_size": 3.2, "mean_absolute_difference_in_changes_between_members_as_percent_of_their_mean_size": 3.7}, "LC-ωPBE-D3(BJ) against ωB97M-V": {"on_each_member's_sign": {"agree": 4, "disagree": 0}, "on_each_pair's_order": {"agree": 6, "disagree": 0}, "mean_difference": 3.12, "mean_absolute_difference_as_percent_of_the_mean_size": 0.9, "mean_absolute_difference_in_changes_between_members_as_percent_of_their_mean_size": 6.2}, "CCSD(T) against ωB97M-V": {"on_each_member's_sign": {"agree": 4, "disagree": 0}, "on_each_pair's_order": {"agree": 6, "disagree": 0}, "mean_difference": -5.9, "mean_absolute_difference_as_percent_of_the_mean_size": 1.2, "mean_absolute_difference_in_changes_between_members_as_percent_of_their_mean_size": 2.0}, "ωB97M-V in C-PCM against ωB97M-V": {"on_each_member's_sign": {"agree": 4, "disagree": 0}, "on_each_pair's_order": {"agree": 6, "disagree": 0}, "mean_difference": 1.87, "mean_absolute_difference_as_percent_of_the_mean_size": 0.6, "mean_absolute_difference_in_changes_between_members_as_percent_of_their_mean_size": 4.5}}}]}